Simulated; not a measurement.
{"formula": "Mg3O(OH)4", "space_group": "P-3m1", "property": "band gap", "method": {"name": "HSE06, without phonons or spin–orbit coupling, but for the values that name the coupling", "program": "dft", "known_error": "In our tests on crystals other than halides to which it gave 4 to 6 eV, HSE06 missed 14 measured band gaps by 0.4 eV on average, nearly always too narrow, and 28 edges of absorption by as much, either way."}, "structure": {"cell": {"a": 3.078, "c": 11.932}, "sites": [["Mg", "1a", 0, 0, 0], ["Mg", "2d", "1/3", "2/3", 0.3988], ["O", "1b", 0, 0, 0.5], ["O", "2d", "1/3", "2/3", 0.0878], ["O", "2d", "1/3", "2/3", 0.6889], ["H", "2d", "1/3", "2/3", 0.1681], ["H", "2d", "1/3", "2/3", 0.7693]], "relaxed_in": "r²SCAN+rVV10", "starting_structure": "a calculated one from the Materials Project"}, "values": {"band_gap_eV": 5.84, "gap_type": "direct", "valence_top_at": "Γ", "conduction_bottom_at": "Γ", "least_direct_gap_eV": 5.84, "band_gap_with_spin_orbit_eV": 5.83}, "ground_state": {"method": "r²SCAN+rVV10", "program": "dft", "energy_above_hull_meV_per_atom": 17, "band_gap_eV": 4.75, "magnetic_order": "none"}, "notes_on_the_results": {"notes": ["The gap with spin–orbit coupling is HSE06's, less the 0.01 eV that the coupling takes from the gap in r²SCAN on this structure."]}, "run_times": {"this_property": ["HSE06 single point (12 atoms, 72 k-points): 7 s on 16 vCPUs (AMD EPYC).", "r²SCAN single point, 2 runs (12 atoms): 3 s (144 k-points) and 9 s (576 k-points) on 4 vCPUs.", "r²SCAN single point with band energies, 2 runs (12 atoms, 144 k-points): 4 s (bands at 4 k-points) and 6 s (bands at 95 k-points) on 4 vCPUs (AMD EPYC).", "r²SCAN+SOC single point with band energies (12 atoms, 144 k-points, with a search for the band edges over many further k-points): 12 s on 16 vCPUs (AMD EPYC).", "Together these used 6.5 vCPU-minutes.", "Of these, the runs added for a study of the band edges with spin–orbit coupling (methods run: r²SCAN, r²SCAN+SOC) used 4.7 vCPU-minutes.", "A calculation may also rest on runs that weren't added for it."]}}